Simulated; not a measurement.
{"formula": "Na3Si17", "space_group": "Fd-3m", "property": "relaxed structure and ground state", "method": {"name": "LDA", "program": "dft", "in_general": "The crystal is relaxed with density functional theory in a plane-wave PAW code, using LDA, the local density approximation, with spin. DFT starts from a learned potential's guess (PET-MAD or PET-OMat) where that lies near the starting structure, and from the starting structure too where the guess goes far. A few collinear magnetic orders are tried wherever a moment survives, and the relaxation keeps the starting symmetry unless such an order lowers it. All this is at 0 K, for perfectly ordered crystals, without zero-point energy, spin–orbit coupling, a Hubbard U or long-range dispersion forces.", "caveats": ["Its PAW files were made for PBE, and in tests two programs' LDA formation energies typically differed by 0.01 eV per atom, and by 0.02 in oxides."]}, "structure": {"origin_choice": 2, "cell": {"a": 14.592}, "sites": [["Na", "8a", 0.125, 0.125, 0.125], ["Na", "16d", 0.5, 0.5, 0.5], ["Si", "8b", 0.375, 0.375, 0.375], ["Si", "32e", 0.282, 0.282, 0.282], ["Si", "96g", 0.0675, 0.0675, 0.8713]], "relaxed_in": "LDA", "starting_structure": "a measured one from the Crystallography Open Database", "before_relaxation": {"space_group": "Fd-3m", "origin_choice": 2, "cell": {"a": 14.716}, "sites": [["Na", "8a", 0.125, 0.125, 0.125], ["Na", "16d", 0.5, 0.5, 0.5], ["Si", "8b", 0.375, 0.375, 0.375], ["Si", "32e", 0.282, 0.282, 0.282], ["Si", "96g", 0.0674, 0.0674, 0.8712]]}}, "values": {"volume_Å3_per_atom": 19.42, "density_g_per_cm3": 2.34, "formation_energy_eV_per_atom": -0.027, "band_gap_eV": 0.0, "magnetic_order": "none"}, "measured": ["Measured at an unlisted temperature: a = 14.716 Å (Stefanoski et al., Crystal Growth & Design, 2013; COD 4507227). The relaxed volume is 2.5% smaller. In the measured cell, the relaxed fractional coordinates put every atom within 0.01 Å of its measured place."], "notes_on_the_results": {"notes": ["Relaxed Na₃Si₁₇: space group Fd-3m, 40 atoms in the primitive cell, 19.42 Å³ per atom, 2.34 g/cm³", "Neighbours: Na1 has 28 Si (12 at 3.89 and 16 at 3.97 Å). Na2 has 20 Si (2 at 3.16, 6 at 3.25 and 12 at 3.35 Å). Si1 has 4 Si at 2.35 Å and 4 Na at 3.16 Å. Si2 has 4 Si at 2.35 Å and 3 Na at 3.25 Å. Si3 has 4 Si (2 at 2.34, 1 at 2.35 and 1 at 2.37 Å) and 2 Na at 3.35 Å [2 more Na at 3.89 to 3.97 Å].", "Formation energy: −0.027 eV per atom, from bcc Na (space group Im-3m) and Si (space group Fd-3m).", "Magnetism: no moments survive from a start with parallel spins.", "Band gap (LDA): none, so it is a metal. Its Fermi level lies about 0.8 eV above a gap of about 0.7 eV, with 6 electrons between them for every 40 atoms. The density of states at the Fermi level, averaged over about 0.1 eV, is 0.30 per eV per atom."]}, "run_times": {"this_calculation": ["The learned potential PET-MAD, first guess at the structure, which DFT may not use (40 atoms): 10 s on 4 vCPUs (Intel Xeon).", "LDA single point, 2 runs (40 atoms): 15 s (16 k-points, spin-polarised) and 16 s (4×4×4 k-mesh, light settings) on 4 vCPUs.", "LDA single point (40 atoms, 4×4×4 k-mesh, spin-polarised, light settings): 10 s on 16 vCPUs (Intel Xeon).", "LDA relaxation, 2 runs (40 atoms): 11 s (4×4×4 k-mesh, 5 steps) and 11 s (5×5×5 k-mesh, 3 steps) on 16 vCPUs (Intel Xeon).", "LDA single point with band energies (40 atoms, 4×4×4 k-mesh, bands at 32 k-points): 21 s on 16 vCPUs (AMD EPYC).", "Together these used 17 vCPU-minutes."]}}